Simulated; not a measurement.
{"formula": "Ba13Sn8Si6As22", "space_group": "I-42m", "property": "band gap", "method": {"name": "HSE06, without phonons or spin–orbit coupling, but for the values that name the coupling", "program": "dft", "known_error": "In our tests on 150 semiconductors to which it gave 1 to 4 eV, HSE06 missed the measured gap by 0.3 eV on average, and was up to about 1 eV too narrow in ionic ones."}, "notes": ["The change that spin–orbit coupling makes to the gap is from HSE06 made self-consistent with it.", "Coordinates of k are in the reciprocal axes of the conventional cell."], "values": {"band_gap_eV": 1.18, "gap_type": "indirect", "valence_top_at": "zone-boundary point k = (0.5, 0.5, 0)", "conduction_bottom_at": "zone-boundary point k = (1, 0, 0)", "least_direct_gap_eV": 1.27, "least_direct_gap_at": "zone-boundary point k = (1, 0, 0)", "band_gap_with_spin_orbit_eV": 1.15, "least_direct_gap_with_spin_orbit_eV": 1.23}, "structure": {"cell": {"a": 14.488, "c": 13.624}, "sites": [["Ba", "2a", 0, 0, 0], ["Ba", "8i", 0.1675, 0.1675, 0.326], ["Ba", "16j", 0.1255, 0.367, 0.5844], ["Sn", "16j", 0.0497, 0.2279, 0.8334], ["Si", "4d", 0, 0.5, 0.25], ["Si", "8i", 0.0846, 0.0846, 0.5994], ["As", "4e", 0, 0, 0.2844], ["As", "8g", 0.1868, 0, 0.5], ["As", "8i", 0.1695, 0.1695, 0.9738], ["As", "8i", 0.1791, 0.1791, 0.6981], ["As", "16j", 0.0922, 0.3982, 0.3444]], "relaxed_in": "r²SCAN+rVV10", "starting_structure": "a measured one from the Crystallography Open Database"}, "ground_state": {"method": "r²SCAN+rVV10", "program": "dft", "energy_above_hull_meV_per_atom": 0, "band_gap_eV": 0.92, "band_gap_with_spin_orbit_eV": 0.9, "magnetic_order": "none"}, "run_times": {"this_property": ["HSE06 single point with band energies, 2 runs (49 atoms, 4 k-points): 51 s (bands at 1 k-point) and 76 s (bands at 2 k-points) on 32 vCPUs (AMD EPYC).", "HSE06+SOC single point with band energies (49 atoms, 4 k-points, bands at 1 k-point): 6.9 min on 32 vCPUs (AMD EPYC).", "Together these used 4.8 vCPU-hours."]}}